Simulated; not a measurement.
{"material": "amorphous SiO₂/largely crystalline HfO₂ with an oxide layer of 50% Ce and 50% Po", "family": "dipole layers between amorphous silica and largely crystalline hafnia", "design": {"dopant": "Ce", "codopant": "Po", "share": 50}, "added_cations_1e14_per_cm2": {"Ce": 3.63, "Po": 3.63}, "method": "Learned potentials made this structure. NEP89 quenched the two films, and PET-MAD relaxed them, and then, with every mass set to 25 u, melted the middle of the stack at 5000 K, held it at 3200 K for 4.5 ps, cooled it to 1400 K in 9 ps and then to 100 K, and relaxed it. r²SCAN at 500 eV (PAW, Γ point, dipole correction) then relaxed it for up to 12 steps, towards 0.12 eV/Å. Atoms tagged 0 stayed where the potentials put them, and those tagged 2 moved as one body. The undoped stacks' and crystalline oxides' values were calculated beforehand in the DFT code, with the same PAW files. A threshold shift is the vacuum step of a blank, which is the same stack with a layer of HfO₂, less this stack's.", "check_against_measurements": "This method missed its check: for six elements, differences between mean shifts were 0.32 V off, where 0.25 was allowed and predicting no change gives 0.44. That supports a large change's direction, and not its size. The other quantities are unchecked. No measured shift was compared for Ce. No measured shift was compared for Po.", "limits": "There is no silicon channel, gate metal or fixed charge, and the layer was put at the interface by hand. The potentials have no explicit long-range electrostatics. PET-MAD's energies favour large dipoles more than r²SCAN's do, so it probably exaggerates differences between layers. The slab's free faces can set its gap. The melt's height is fixed by an assumed volume for each oxide, which the added thickness mostly repeats.", "note": "This is one small glass. Its step scatters from glass to glass by 0.6 to 1.2 V, depending on the layer, so only the mean of many is a prediction. A state's shares are as the DFT code divides it among the atoms, and another division would give other shares.", "zero_of_the_shifts": "The blank only adds HfO₂ to HfO₂, which should shift nothing, yet its vacuum step lies 0.26 ± 0.05 V from that of the stack with no layer, for an unknown cause. So the zero of these shifts is unsure by about that much, and those from the blank were mostly more negative than the measured ones.", "threshold_shift_of_all_cells_V": {"mean": -0.741, "standard_error": 0.06, "cells": 122, "mean_from_the_stack_with_no_layer": -0.474}, "r2SCAN": {"vacuum_step_hafnia_less_silica_eV": -0.352, "slab_gap_eV": 1.126, "highest_filled_state_shares": {"O": 0.95, "Si": 0.0, "Hf": 0.04, "Po": 0.0, "Ce": 0.0}, "lowest_empty_state_shares": {"O": 0.04, "Si": 0.0, "Hf": 0.0, "Po": 0.0, "Ce": 0.95}, "threshold_shift_V": -1.288, "largest_force_left_eV_per_angstrom": 0.064, "dopants": {"Ce": {"effective_coordination_number": 5.17, "oxygen_bond_angstrom": 2.238, "share_of_its_oxygens_on_Si": 0.11, "share_of_its_oxygens_on_Hf": 0.84}, "Po": {"effective_coordination_number": 3.39, "oxygen_bond_angstrom": 2.07, "share_of_its_oxygens_on_Si": 0.57, "share_of_its_oxygens_on_Hf": 0.5}}, "Si_O_Si_bridges": 39, "oxygens_on_one_Si": 18, "O_O_bonds": 0}, "HSE06_on_that_structure": {"vacuum_step_hafnia_less_silica_eV": -0.379, "slab_gap_eV": 2.551}, "structure_from_the_learned_potentials": {"cell_angstrom": [10.5, 10.5, 30.0], "elements": "O O Si O Si O Si O O O O Si O Si O O Si O O O O O O Si O O O O Si O O O Si Si Si O O Si O O Si O Si O O Si Si O O Si O Si Si O Si Si O O O O O O O O O O O Si O O Si Si O O Hf Hf O O O Hf Hf O O O O Hf Hf O Hf O Hf Hf O O O O O O O Hf Hf O O O O O O O O O Hf Hf O O O Hf Hf O O Hf O Hf O O O O Hf O Hf Hf O Hf Hf O O O O O Hf O Hf O O O O O O Po O O O Po O O O O Ce O O Ce O O Ce O Po Po O Ce", "tags": "000011001110110101010000001100001000010110110011101011110100011001001010111221221112122122212111212211112111122112121222212221112221122212121221111111111111111111111111", "positions_angstrom": [[2.664, 7.051, 7.703], [5.564, 3.476, 8.175], [6.219, 0.589, 7.205], [2.446, 10.055, 9.115], [2.143, 7.32, 17.439], [7.528, 2.385, 10.722], [6.163, 3.412, 6.674], [1.375, 8.033, 5.67], [6.426, 10.12, 16.554], [5.51, 0.796, 10.411], [9.584, 1.23, 11.914], [8.824, 4.387, 7.492], [1.25, 3.494, 12.916], [4.895, 4.147, 12.035], [7.292, 1.156, 8.317], [1.007, 5.41, 11.043], [5.41, 6.345, 6.181], [4.172, 7.006, 10.11], [6.736, 7.254, 5.871], [0.088, 9.884, 10.388], [0.376, 8.959, 7.922], [8.032, 5.595, 8.172], [9.531, 3.603, 8.732], [0.558, 3.048, 8.754], [3.46, 4.846, 8.753], [6.916, 9.828, 6.47], [8.85, 1.804, 18.644], [6.232, 4.998, 11.637], [0.179, 8.973, 6.324], [4.008, 6.889, 5.487], [3.392, 2.081, 8.775], [5.607, 4.732, 5.857], [0.575, 3.936, 11.528], [7.649, 8.38, 6.662], [3.836, 6.4, 8.63], [9.908, 4.815, 6.352], [5.872, 1.86, 6.208], [9.311, 10.23, 11.316], [5.21, 6.528, 7.779], [1.532, 7.765, 9.94], [8.552, 2.541, 11.972], [7.77, 8.082, 8.273], [10.094, 8.323, 13.402], [9.608, 6.886, 9.957], [9.162, 8.438, 6.025], [3.307, 0.58, 8.152], [8.169, 6.849, 9.218], [0.245, 9.433, 14.365], [9.459, 3.853, 11.708], [0.934, 4.253, 6.246], [5.017, 8.996, 18.549], [4.21, 3.451, 9.038], [7.056, 1.044, 9.941], [9.614, 7.037, 14.26], [1.099, 9.193, 9.33], [8.072, 7.213, 17.147], [0.987, 2.714, 5.625], [4.34, 3.457, 10.669], [1.383, 4.032, 7.776], [1.86, 5.415, 5.613], [4.829, 0.07, 7.901], [1.047, 2.968, 10.282], [7.136, 7.046, 10.428], [2.594, 0.757, 6.697], [7.766, 3.491, 6.693], [7.962, 10.298, 10.433], [0.278, 0.039, 5.817], [2.464, 6.873, 6.083], [5.041, 2.836, 12.972], [0.528, 1.597, 8.006], [0.492, 6.912, 10.834], [1.073, 1.298, 6.476], [8.325, 7.411, 18.802], [4.756, 3.387, 20.912], [9.57, 8.848, 20.019], [2.457, 8.677, 24.093], [0.987, 8.68, 22.699], [4.953, 1.732, 15.577], [8.958, 8.688, 22.492], [2.459, 1.676, 24.092], [4.237, 5.166, 20.227], [8.748, 8.523, 16.519], [2.995, 2.924, 16.57], [1.312, 10.429, 24.513], [0.059, 3.252, 20.96], [2.458, 5.174, 24.09], [10.375, 3.427, 22.977], [2.223, 5.116, 19.898], [7.712, 5.179, 24.077], [3.756, 6.926, 24.462], [5.121, 6.928, 22.987], [2.206, 4.011, 17.992], [3.755, 10.427, 24.468], [1.894, 5.927, 14.619], [0.96, 7.987, 16.533], [10.354, 9.802, 18.435], [8.958, 1.678, 22.495], [2.448, 7.864, 18.922], [0.99, 5.176, 22.694], [5.119, 10.428, 22.989], [3.846, 6.094, 14.739], [10.244, 6.966, 20.777], [6.189, 5.164, 19.353], [8.914, 5.847, 16.77], [3.704, 8.682, 22.507], [8.989, 9.161, 12.494], [3.49, 9.731, 16.247], [4.064, 5.402, 12.69], [10.368, 10.412, 20.921], [6.234, 8.679, 22.693], [5.122, 3.427, 22.986], [10.272, 9.772, 16.32], [7.798, 9.675, 20.007], [6.236, 1.676, 22.7], [2.594, 10.488, 20.113], [10.377, 6.928, 22.975], [0.21, 6.008, 15.554], [9.009, 6.931, 24.445], [6.565, 10.426, 24.511], [7.711, 8.679, 24.078], [8.962, 5.18, 22.492], [0.262, 5.019, 20.238], [1.311, 3.428, 24.513], [9.007, 10.431, 24.455], [3.708, 1.675, 22.506], [2.354, 2.427, 19.289], [5.101, 8.527, 16.403], [2.379, 1.308, 13.929], [7.713, 1.677, 24.082], [10.373, 10.431, 22.98], [3.756, 3.423, 24.462], [3.048, 1.015, 15.767], [3.881, 1.572, 20.312], [6.236, 5.179, 22.692], [6.566, 3.431, 24.508], [1.314, 6.925, 24.508], [4.799, 7.02, 20.827], [9.006, 3.429, 24.448], [3.785, 8.851, 20.126], [3.708, 5.174, 22.506], [5.069, 3.333, 16.852], [0.99, 1.679, 22.698], [6.567, 6.93, 24.506], [7.032, 2.855, 16.637], [10.471, 3.858, 15.57], [8.814, 4.858, 19.519], [7.93, 2.499, 13.443], [7.543, 6.16, 20.35], [0.268, 3.716, 18.504], [6.519, 7.126, 16.862], [4.919, 7.714, 14.489], [0.393, 2.142, 14.349], [3.549, 7.053, 16.647], [1.407, 5.818, 17.413], [1.019, 1.054, 16.291], [5.072, 1.75, 18.625], [6.573, 0.174, 18.744], [8.959, 0.806, 15.646], [4.122, 4.528, 18.279], [6.999, 1.113, 14.952], [5.628, 0.106, 13.283], [4.951, 4.69, 15.479], [0.364, 1.407, 19.512], [0.523, 7.668, 12.244], [4.356, 1.057, 12.155], [5.548, 6.955, 11.631], [5.099, 10.454, 20.777], [8.828, 3.565, 17.477]]}, "structure_after_r2SCAN": {"cell_angstrom": [10.5, 10.5, 30.0], "elements": "O O Si O Si O Si O O O O Si O Si O O Si O O O O O O Si O O O O Si O O O Si Si Si O O Si O O Si O Si O O Si Si O O Si O Si Si O Si Si O O O O O O O O O O O Si O O Si Si O O Hf Hf O O O Hf Hf O O O O Hf Hf O Hf O Hf Hf O O O O O O O Hf Hf O O O O O O O O O Hf Hf O O O Hf Hf O O Hf O Hf O O O O Hf O Hf Hf O Hf Hf O O O O O Hf O Hf O O O O O O Po O O O Po O O O O Ce O O Ce O O Ce O Po Po O Ce", "tags": "000011001110110101010000001100001000010110110011101011110100011001001010111221221112122122212111212211112111122112121222212221112221122212121221111111111111111111111111", "positions_angstrom": [[2.664, 7.051, 7.703], [5.564, 3.476, 8.175], [6.219, 0.589, 7.205], [2.446, 10.055, 9.115], [2.129, 7.043, 17.358], [7.555, 2.31, 10.743], [6.163, 3.412, 6.674], [1.375, 8.033, 5.67], [6.422, 9.85, 16.409], [5.524, 0.741, 10.399], [9.587, 1.116, 11.944], [8.824, 4.387, 7.492], [1.28, 3.278, 12.893], [4.953, 4.051, 12.032], [7.292, 1.156, 8.317], [0.994, 5.325, 11.063], [5.41, 6.345, 6.181], [4.191, 6.977, 10.122], [6.736, 7.254, 5.871], [0.121, 9.826, 10.398], [0.376, 8.959, 7.922], [8.032, 5.595, 8.172], [9.531, 3.603, 8.732], [0.558, 3.048, 8.754], [3.46, 4.846, 8.753], [6.916, 9.828, 6.47], [8.801, 1.521, 18.525], [6.299, 4.931, 11.735], [0.179, 8.973, 6.324], [4.008, 6.889, 5.487], [3.392, 2.081, 8.775], [5.607, 4.732, 5.857], [0.602, 3.834, 11.555], [7.649, 8.38, 6.662], [3.836, 6.4, 8.63], [9.908, 4.815, 6.352], [5.872, 1.86, 6.208], [9.32, 10.132, 11.298], [5.21, 6.528, 7.779], [1.544, 7.699, 9.893], [8.568, 2.445, 12.0], [7.77, 8.082, 8.273], [10.122, 8.183, 13.342], [9.615, 6.843, 9.946], [9.162, 8.438, 6.025], [3.307, 0.58, 8.152], [8.158, 6.842, 9.225], [0.276, 9.281, 14.311], [9.486, 3.752, 11.759], [0.934, 4.253, 6.246], [5.048, 8.72, 18.446], [4.21, 3.451, 9.038], [7.065, 0.989, 9.94], [9.646, 6.866, 14.147], [1.122, 9.15, 9.322], [8.062, 6.948, 17.043], [0.987, 2.714, 5.625], [4.412, 3.422, 10.641], [1.383, 4.032, 7.776], [1.86, 5.415, 5.613], [4.829, 0.07, 7.901], [1.056, 2.911, 10.27], [7.119, 7.007, 10.433], [2.594, 0.757, 6.697], [7.766, 3.491, 6.693], [7.986, 10.238, 10.401], [0.278, 0.039, 5.817], [2.464, 6.873, 6.083], [5.069, 2.7, 12.923], [0.528, 1.597, 8.006], [0.514, 6.831, 10.793], [1.073, 1.298, 6.476], [8.303, 7.132, 18.7], [4.743, 3.087, 20.775], [9.538, 8.541, 19.936], [2.447, 8.377, 23.966], [0.977, 8.38, 22.572], [4.939, 1.454, 15.466], [8.948, 8.388, 22.365], [2.449, 1.375, 23.965], [4.223, 4.867, 20.108], [8.736, 8.264, 16.41], [2.979, 2.659, 16.429], [1.301, 10.128, 24.386], [0.04, 2.962, 20.828], [2.448, 4.873, 23.963], [10.365, 3.126, 22.85], [2.209, 4.786, 19.778], [7.702, 4.878, 23.95], [3.746, 6.625, 24.336], [5.111, 6.627, 22.86], [2.181, 3.714, 17.878], [3.745, 10.126, 24.341], [1.879, 5.693, 14.525], [0.954, 7.732, 16.448], [10.303, 9.537, 18.35], [8.948, 1.377, 22.368], [2.448, 7.571, 18.84], [0.98, 4.875, 22.567], [5.109, 10.127, 22.862], [3.835, 5.859, 14.666], [10.227, 6.672, 20.65], [6.188, 4.853, 19.251], [8.904, 5.587, 16.646], [3.694, 8.381, 22.38], [9.001, 9.029, 12.449], [3.477, 9.459, 16.205], [4.045, 5.28, 12.619], [10.39, 10.083, 20.805], [6.223, 8.378, 22.566], [5.112, 3.126, 22.859], [10.252, 9.533, 16.277], [7.78, 9.388, 19.918], [6.226, 1.375, 22.573], [2.598, 10.182, 20.011], [10.367, 6.627, 22.848], [0.206, 5.793, 15.458], [8.998, 6.63, 24.318], [6.555, 10.125, 24.384], [7.7, 8.378, 23.951], [8.951, 4.879, 22.365], [0.254, 4.74, 20.128], [1.301, 3.127, 24.386], [8.997, 10.13, 24.328], [3.697, 1.374, 22.379], [2.325, 2.113, 19.152], [5.103, 8.27, 16.338], [2.4, 1.042, 13.838], [7.703, 1.376, 23.956], [10.363, 10.13, 22.853], [3.746, 3.122, 24.335], [3.05, 0.731, 15.68], [3.858, 1.281, 20.194], [6.226, 4.878, 22.565], [6.556, 3.13, 24.381], [1.304, 6.624, 24.381], [4.805, 6.722, 20.694], [8.996, 3.129, 24.321], [3.802, 8.561, 20.029], [3.697, 4.873, 22.379], [5.044, 3.071, 16.732], [0.979, 1.378, 22.571], [6.557, 6.629, 24.379], [7.008, 2.582, 16.531], [10.489, 3.607, 15.504], [8.814, 4.58, 19.392], [7.948, 2.371, 13.466], [7.53, 5.85, 20.226], [0.245, 3.411, 18.382], [6.51, 6.846, 16.755], [4.929, 7.474, 14.389], [0.423, 1.9, 14.32], [3.539, 6.787, 16.566], [1.379, 5.548, 17.322], [1.027, 0.818, 16.224], [5.033, 1.461, 18.478], [6.584, -0.066, 18.654], [8.99, 0.581, 15.567], [4.097, 4.249, 18.145], [6.985, 0.858, 14.864], [5.558, -0.078, 13.164], [4.941, 4.432, 15.358], [0.329, 1.136, 19.469], [0.595, 7.614, 12.187], [4.334, 0.975, 12.094], [5.555, 6.853, 11.659], [5.103, 10.183, 20.639], [8.824, 3.291, 17.362]]}, "run_times": ["melt and quench of 2 cells with the learned potential PET-MAD, 64 runs (168 atoms): 2,161 to 6,933 s each on 4 vCPUs (AMD EPYC, Intel Xeon).", "r²SCAN relaxation, 127 runs (168 atoms): 713 to 6,654 s each on 16 vCPUs (AMD EPYC, Intel Xeon).", "HSE06 single point, 4 runs (168 atoms): 959 to 1,657 s each on 16 vCPUs (AMD EPYC, Intel Xeon).", "r²SCAN relaxation, with no result as it passed its time limit: 21,604 s on 16 vCPUs (Intel Xeon)."]}